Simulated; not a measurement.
{"series": "recombinative desorption, as the cover of the other sites changes (reaction: Cl* + H* → HCl(g); crystal: Si; face: (001)-2×1; top layers: with its top three layers of Ge; at neighbouring atoms of two dimers in one row (Ge–Cl and Ge–H))", "what_changes": "the cover of the other sites", "about": "These values are gathered from the members' own records, and the series may have further members that aren't given here. A pair of members is compared in the methods that have both. The methods disagree on it if two put it in opposite orders, each by more than any stated margin, and it's otherwise too close to tell if one is within that margin. Signs are counted likewise. A percentage is null where the mean size is within the margin. Agreement between methods doesn't show that they're right.", "quantities": [{"quantity": "the barrier from the lowest earlier minimum on the surface to the saddle, in eV", "methods_and_checks": [{"for": ["H"], "about": "Plane-wave PAW DFT on slabs in the DFT code, with no zero-point terms. A learned potential proposed the structures, r²SCAN+rVV10 converged them, and any other method is a single point on those. This sort of step missed our check against measurements. Against 6 measured barriers to the desorption of H₂ from Si, Ge and diamond, and of HCl and HBr from Ge, with zero-point terms added and the lowest of our mechanisms for each, r²SCAN+rVV10 was off by 0.33 eV on average (15% of their mean size), and too high in 4. On the same structures the error was 0.34 eV (15%) in HSE06-D3(BJ), 0.43 eV (19%) in rev-vdW-DF2, 0.49 eV (21%) in RPBE. Of 8 differences over 0.3 eV between those cases, r²SCAN+rVV10 had the right sign in 8, and was off by 0.63 eV (39%) on average. Most of the references rest on desorption peaks with an assumed prefactor, and are uncertain by about 15%. The largest misses, on diamond, are each for one mechanism. RPBE has no dispersion term, so can put a state that dispersion binds, as it does a large adsorbed molecule, far too high. The methods' agreement is therefore also counted without it. A value “on a cluster” is a hybrid's on the slab, corrected to the named method on a cluster that is cut from it, and so isn't independent of that hybrid's."}, {"for": ["none"], "about": "Plane-wave PAW DFT on slabs in the DFT code, with no zero-point terms. A learned potential proposed the structures, r²SCAN+rVV10 converged them, and any other method is a single point on those. This sort of step missed our check against measurements. Against 6 measured barriers to the desorption of H₂ from Si, Ge and diamond, and of HCl and HBr from Ge, with zero-point terms added and the lowest of our mechanisms for each, r²SCAN+rVV10 was off by 0.33 eV on average (15% of their mean size), and too high in 4. On the same structures the error was 0.34 eV (15%) in HSE06-D3(BJ), 0.43 eV (19%) in rev-vdW-DF2, 0.49 eV (21%) in RPBE. Of 8 differences over 0.3 eV between those cases, r²SCAN+rVV10 had the right sign in 8, and was off by 0.63 eV (39%) on average. Most of the references rest on desorption peaks with an assumed prefactor, and are uncertain by about 15%. The largest misses, on diamond, are each for one mechanism. RPBE has no dispersion term, so can put a state that dispersion binds, as it does a large adsorbed molecule, far too high. The methods' agreement is therefore also counted without it."}], "members": [{"member": "H", "note": "Its own record lists a doubt. Its saddle is very loose, or another motion's. The program warned of one of its states in HSE06-D3(BJ).", "r²SCAN+rVV10": 2.47, "HSE06-D3(BJ)": 2.63, "rev-vdW-DF2": 1.72, "RPBE": 1.6}, {"member": "none", "note": "Its own record lists a doubt.", "r²SCAN+rVV10": 1.27, "HSE06-D3(BJ)": 1.24, "rev-vdW-DF2": 1.05, "RPBE": 1.06}], "agreement": {"margin": 0.03, "all methods but RPBE": {"on_each_member's_sign": {"agree": 2, "disagree": 0}, "on_each_pair's_order": {"agree": 1, "disagree": 0}}, "all methods": {"on_each_member's_sign": {"agree": 2, "disagree": 0}, "on_each_pair's_order": {"agree": 1, "disagree": 0}}, "HSE06-D3(BJ) against r²SCAN+rVV10": {"on_each_member's_sign": {"agree": 2, "disagree": 0}, "on_each_pair's_order": {"agree": 1, "disagree": 0}, "mean_difference": 0.065, "mean_absolute_difference_as_percent_of_the_mean_size": 5.1, "mean_absolute_difference_in_changes_between_members_as_percent_of_their_mean_size": 15.8}, "rev-vdW-DF2 against r²SCAN+rVV10": {"on_each_member's_sign": {"agree": 2, "disagree": 0}, "on_each_pair's_order": {"agree": 1, "disagree": 0}, "mean_difference": -0.485, "mean_absolute_difference_as_percent_of_the_mean_size": 25.9, "mean_absolute_difference_in_changes_between_members_as_percent_of_their_mean_size": 44.2}, "RPBE against r²SCAN+rVV10": {"on_each_member's_sign": {"agree": 2, "disagree": 0}, "on_each_pair's_order": {"agree": 1, "disagree": 0}, "mean_difference": -0.54, "mean_absolute_difference_as_percent_of_the_mean_size": 28.9, "mean_absolute_difference_in_changes_between_members_as_percent_of_their_mean_size": 55.0}}}, {"quantity": "the largest rise on the whole way from the reactants to the products, any desorption included, in eV", "methods_and_checks": [{"for": ["H"], "about": "Plane-wave PAW DFT on slabs in the DFT code, with no zero-point terms. A learned potential proposed the structures, r²SCAN+rVV10 converged them, and any other method is a single point on those. This sort of step missed our check against measurements. Against 6 measured barriers to the desorption of H₂ from Si, Ge and diamond, and of HCl and HBr from Ge, with zero-point terms added and the lowest of our mechanisms for each, r²SCAN+rVV10 was off by 0.33 eV on average (15% of their mean size), and too high in 4. On the same structures the error was 0.34 eV (15%) in HSE06-D3(BJ), 0.43 eV (19%) in rev-vdW-DF2, 0.49 eV (21%) in RPBE. Of 8 differences over 0.3 eV between those cases, r²SCAN+rVV10 had the right sign in 8, and was off by 0.63 eV (39%) on average. Most of the references rest on desorption peaks with an assumed prefactor, and are uncertain by about 15%. The largest misses, on diamond, are each for one mechanism. RPBE has no dispersion term, so can put a state that dispersion binds, as it does a large adsorbed molecule, far too high. The methods' agreement is therefore also counted without it. A value “on a cluster” is a hybrid's on the slab, corrected to the named method on a cluster that is cut from it, and so isn't independent of that hybrid's."}, {"for": ["none"], "about": "Plane-wave PAW DFT on slabs in the DFT code, with no zero-point terms. A learned potential proposed the structures, r²SCAN+rVV10 converged them, and any other method is a single point on those. This sort of step missed our check against measurements. Against 6 measured barriers to the desorption of H₂ from Si, Ge and diamond, and of HCl and HBr from Ge, with zero-point terms added and the lowest of our mechanisms for each, r²SCAN+rVV10 was off by 0.33 eV on average (15% of their mean size), and too high in 4. On the same structures the error was 0.34 eV (15%) in HSE06-D3(BJ), 0.43 eV (19%) in rev-vdW-DF2, 0.49 eV (21%) in RPBE. Of 8 differences over 0.3 eV between those cases, r²SCAN+rVV10 had the right sign in 8, and was off by 0.63 eV (39%) on average. Most of the references rest on desorption peaks with an assumed prefactor, and are uncertain by about 15%. The largest misses, on diamond, are each for one mechanism. RPBE has no dispersion term, so can put a state that dispersion binds, as it does a large adsorbed molecule, far too high. The methods' agreement is therefore also counted without it."}], "members": [{"member": "H", "note": "Its own record lists a doubt. Its saddle is very loose, or another motion's. The program warned of one of its states in HSE06-D3(BJ).", "r²SCAN+rVV10": 2.47, "HSE06-D3(BJ)": 2.63, "rev-vdW-DF2": 1.93, "RPBE": 1.63}, {"member": "none", "note": "Its own record lists a doubt.", "r²SCAN+rVV10": 1.71, "HSE06-D3(BJ)": 1.66, "rev-vdW-DF2": 1.39, "RPBE": 1.06}], "agreement": {"margin": 0.03, "all methods but RPBE": {"on_each_member's_sign": {"agree": 2, "disagree": 0}, "on_each_pair's_order": {"agree": 1, "disagree": 0}}, "all methods": {"on_each_member's_sign": {"agree": 2, "disagree": 0}, "on_each_pair's_order": {"agree": 1, "disagree": 0}}, "HSE06-D3(BJ) against r²SCAN+rVV10": {"on_each_member's_sign": {"agree": 2, "disagree": 0}, "on_each_pair's_order": {"agree": 1, "disagree": 0}, "mean_difference": 0.055, "mean_absolute_difference_as_percent_of_the_mean_size": 5.0, "mean_absolute_difference_in_changes_between_members_as_percent_of_their_mean_size": 27.6}, "rev-vdW-DF2 against r²SCAN+rVV10": {"on_each_member's_sign": {"agree": 2, "disagree": 0}, "on_each_pair's_order": {"agree": 1, "disagree": 0}, "mean_difference": -0.43, "mean_absolute_difference_as_percent_of_the_mean_size": 20.6, "mean_absolute_difference_in_changes_between_members_as_percent_of_their_mean_size": 28.9}, "RPBE against r²SCAN+rVV10": {"on_each_member's_sign": {"agree": 2, "disagree": 0}, "on_each_pair's_order": {"agree": 1, "disagree": 0}, "mean_difference": -0.745, "mean_absolute_difference_as_percent_of_the_mean_size": 35.6, "mean_absolute_difference_in_changes_between_members_as_percent_of_their_mean_size": 25.0}}}, {"quantity": "the reaction energy, in eV", "methods_and_checks": [{"for": ["H"], "about": "Plane-wave PAW DFT on slabs in the DFT code, with no zero-point terms. A learned potential proposed the structures, r²SCAN+rVV10 converged them, and any other method is a single point on those. This sort of step missed our check against measurements. Against 6 measured barriers to the desorption of H₂ from Si, Ge and diamond, and of HCl and HBr from Ge, with zero-point terms added and the lowest of our mechanisms for each, r²SCAN+rVV10 was off by 0.33 eV on average (15% of their mean size), and too high in 4. On the same structures the error was 0.34 eV (15%) in HSE06-D3(BJ), 0.43 eV (19%) in rev-vdW-DF2, 0.49 eV (21%) in RPBE. Of 8 differences over 0.3 eV between those cases, r²SCAN+rVV10 had the right sign in 8, and was off by 0.63 eV (39%) on average. Most of the references rest on desorption peaks with an assumed prefactor, and are uncertain by about 15%. The largest misses, on diamond, are each for one mechanism. RPBE has no dispersion term, so can put a state that dispersion binds, as it does a large adsorbed molecule, far too high. The methods' agreement is therefore also counted without it. A value “on a cluster” is a hybrid's on the slab, corrected to the named method on a cluster that is cut from it, and so isn't independent of that hybrid's."}, {"for": ["none"], "about": "Plane-wave PAW DFT on slabs in the DFT code, with no zero-point terms. A learned potential proposed the structures, r²SCAN+rVV10 converged them, and any other method is a single point on those. This sort of step missed our check against measurements. Against 6 measured barriers to the desorption of H₂ from Si, Ge and diamond, and of HCl and HBr from Ge, with zero-point terms added and the lowest of our mechanisms for each, r²SCAN+rVV10 was off by 0.33 eV on average (15% of their mean size), and too high in 4. On the same structures the error was 0.34 eV (15%) in HSE06-D3(BJ), 0.43 eV (19%) in rev-vdW-DF2, 0.49 eV (21%) in RPBE. Of 8 differences over 0.3 eV between those cases, r²SCAN+rVV10 had the right sign in 8, and was off by 0.63 eV (39%) on average. Most of the references rest on desorption peaks with an assumed prefactor, and are uncertain by about 15%. The largest misses, on diamond, are each for one mechanism. RPBE has no dispersion term, so can put a state that dispersion binds, as it does a large adsorbed molecule, far too high. The methods' agreement is therefore also counted without it."}], "members": [{"member": "H", "note": "Its own record lists a doubt.", "r²SCAN+rVV10": 2.38, "HSE06-D3(BJ)": 2.38, "rev-vdW-DF2": 1.93, "RPBE": 1.63, "ωB97M-V on a cluster": 2.47}, {"member": "none", "note": "Its own record lists a doubt.", "r²SCAN+rVV10": 1.71, "HSE06-D3(BJ)": 1.66, "rev-vdW-DF2": 1.39, "RPBE": 1.03}], "agreement": {"margin": 0.03, "all methods but RPBE and ωB97M-V on a cluster": {"on_each_member's_sign": {"agree": 2, "disagree": 0}, "on_each_pair's_order": {"agree": 1, "disagree": 0}}, "all methods": {"on_each_member's_sign": {"agree": 2, "disagree": 0}, "on_each_pair's_order": {"agree": 1, "disagree": 0}}, "HSE06-D3(BJ) against r²SCAN+rVV10": {"on_each_member's_sign": {"agree": 2, "disagree": 0}, "on_each_pair's_order": {"agree": 1, "disagree": 0}, "mean_difference": -0.025, "mean_absolute_difference_as_percent_of_the_mean_size": 1.2, "mean_absolute_difference_in_changes_between_members_as_percent_of_their_mean_size": 7.5}, "rev-vdW-DF2 against r²SCAN+rVV10": {"on_each_member's_sign": {"agree": 2, "disagree": 0}, "on_each_pair's_order": {"agree": 1, "disagree": 0}, "mean_difference": -0.385, "mean_absolute_difference_as_percent_of_the_mean_size": 18.8, "mean_absolute_difference_in_changes_between_members_as_percent_of_their_mean_size": 19.4}, "RPBE against r²SCAN+rVV10": {"on_each_member's_sign": {"agree": 2, "disagree": 0}, "on_each_pair's_order": {"agree": 1, "disagree": 0}, "mean_difference": -0.715, "mean_absolute_difference_as_percent_of_the_mean_size": 35.0, "mean_absolute_difference_in_changes_between_members_as_percent_of_their_mean_size": 10.4}}}]}